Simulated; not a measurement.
{"formula": "Ta4Nb", "space_group": "I4/m", "property": "electron–phonon coupling and superconductivity", "method": {"name": "Harmonic phonons and their coupling to the electrons by linear response in PBEsol, with spin–orbit coupling, and then the isotropic Eliashberg equations, with an assumed μ* of 0.13, the conventional value (arXiv:cond-mat/9604124), which we take at the phonons' root mean square energy", "program": "dft", "known_error": "In our tests on 11 heavy superconductors it gave 0.4 to 3.4 times the measured transition temperatures, and typically 0.8 times."}, "notes": ["The mesh of phonons stands for a supercell 14 Å wide. The electrons' smearing of 0.4 eV, with which the phonons were calculated, can hide a weak charge-density wave. For the sums over the Fermi surface, the phonons and their coupling were interpolated onto a much denser mesh.", "Our own script gets the gap at 0 K, which is Δ and not 2Δ, from the isotropic transition by Mitrović's fit, the coherence length from that gap, and the penetration depth from λ and the plasma energy, as means over directions for a crystal without defects.", "It's in PBEsol since we don't run r²SCAN's linear response with spin–orbit coupling."], "caution": "Some of these results are doubtful; see the notes after them.", "values": {"electron_phonon_coupling_lambda": 1.0, "lambda_by_the_element_that_moves": {"Ta": 0.83, "Nb": 0.17}, "three_lowest_branches_share_of_lambda_percent": 30, "most_strongly_coupled_share_of_the_zone_that_gives_half_of_lambda_percent": 48, "superconducting_temperature_K": 8.9, "superconducting_temperature_at_other_mu_star_K": {"0.10": 11, "0.16": 7.2}, "superconducting_temperature_anisotropic_K": 9.1, "superconducting_temperature_by_mcmillans_formula_K": 9.0, "superconducting_temperature_by_allen_and_dynes_formula_K": 9.5, "superconducting_gap_meV": 1.5, "gap_spread_percent": 22, "london_penetration_depth_nm": 37, "coherence_length_nm": 38, "sommerfeld_coefficient_with_phonon_enhancement_mJ_per_K2_per_mol_of_formula_units": 32, "states_of_both_spins_at_fermi_level_per_eV_per_atom": 1.34, "plasma_energy_eV": 7.6, "root_mean_square_fermi_speed_1e6_m_per_s": 0.54, "coupling_weighted_logarithmic_mean_phonon_energy_meV": 13, "coupling_weighted_root_mean_square_phonon_energy_meV": 15, "lambda_times_mean_square_phonon_energy_meV2": 220, "phonon_energy_below_which_half_of_lambda_lies_meV": 14, "highest_phonon_energy_meV": 25}, "measured": ["Measured on Nb0.2Ta0.8 (alloy, Im-3m): superconducting temperature 4.65 K."], "structure": {"cell": {"a": 7.381, "c": 3.311}, "sites": [["Ta", "8h", 0.2027, 0.4036, 0], ["Nb", "2a", 0, 0, 0]], "relaxed_in": "r²SCAN", "starting_structure": "a guess, made by putting other elements into another crystal's structure, and relaxing or resizing it with learned potentials"}, "ground_state": {"method": "r²SCAN", "program": "dft", "energy_above_hull_meV_per_atom": 8, "magnetic_order": "none"}, "notes_on_the_results": {"notes": ["The values aren't for the structure given, but for the one to which it relaxes again in PBEsol without spin–orbit coupling, where its volume is 2.3% smaller.", "The anisotropic transition temperature is from equations that let the gap vary over the Fermi surface, and follow the density of states away from the Fermi level. At a quarter of that temperature, the middle 90% of the states at the Fermi level have gaps of 1.31 to 1.65 meV, a spread of 22% of their mean.", "With an eighth of the points on the mesh for the Fermi surface, λ comes out within 1%, and the transition within 0.1 K. The full mesh's density of states is within 3% of the converged one. The phonons' own mesh wasn't refined."]}, "run_times": {"this_property": ["PBEsol single point, 2 runs (5 atoms): 7 s (160 k-points) and 10 s (1,029 k-points) on 4 vCPUs (Intel Xeon).", "PBEsol relaxation, 2 runs (5 atoms, 5 steps): 14 s (1,029 k-points) and 17 s (375 k-points) on 4 vCPUs (Intel Xeon).", "PBEsol+SOC DFPT electron–phonon coupling with its ground state, Boltzmann resistivity and Eliashberg equations (5 atoms, 192 k-points, 24-point q-mesh, 5,184-point fine k- and q-mesh): 46 min on 60 vCPUs (Intel Xeon).", "Together these used 46 vCPU-hours."]}}